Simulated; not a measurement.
{"formula": "BaLaPt2Zn2", "space_group": "P-3m1", "property": "orbital make-up of the electronic states", "method": {"name": "r²SCAN, with Löwdin's projections of the states", "program": "our DFT code", "known_error": "In our tests on 61 crystals, our DFT code and VASP agreed within 0.05 eV on a centre and 1 point on a share nine times in ten, but another choice of orbitals often changes a share by 10 to 60% of itself, and typically moves a centre by 0.1 eV, or by 0.3 for an early metal's d and 0.7 for a metal's p."}, "notes": ["Our DFT code projects the states on free atoms' orbitals, made orthogonal by Löwdin's method, and our own script averages over energy, so counts and shares are approximate.", "A shell's centre is the mean energy of the middle 80% of its filled states, over all its element's atoms, and its marks are the means around their 10% and 90% points. Its count includes its share of the bonds, so a formally empty shell has one too.", "In our tests against measurement (in arXiv:1505.05245 and arXiv:2007.11150), r²SCAN put the d states of Zn and Cd 1.6 to 3.2 eV too high.", "Energies are from the Fermi level, and states are counted down to −12 eV, or −17 for Ba 5p, La 5d and Zn 3d. A shell may have gaps between its marks, so its centre is a mean and needn't be a level. Weight in a distant band can pull a mark far out, and the centre too.", "Densities of states are of both spins, and are converged to about 5%, except beside narrow peaks and in dips. Those at the Fermi level are averaged over about 0.1 eV, so beside a steep edge they take in its tail.", "The empty d shell of Ba is projected on for the shares, and not for the counts.", "The d shells of Ba and La are wide enough to take in part of the neighbours' states, so their weight in the filled states and at the Fermi level can be too high.", "The f shell of La is empty in the free atom, so its count is mixed in from other states, and its weight in the filled states and at the Fermi level depends much on the projection.", "These states are calculated without spin–orbit coupling, which would split Ba 5p and Pt 5d."], "caution": "Some of these results are doubtful; see the notes after them.", "values": {"filled_shells": {"Ba 5p": {"electrons_per_atom": 6.0, "centre_eV": -13.89, "lower_mark_eV": -14.1, "upper_mark_eV": -13.8}, "La 5d": {"electrons_per_atom": 2.4, "centre_eV": -2.87, "lower_mark_eV": -5.8, "upper_mark_eV": -0.3}, "La 4f": {"electrons_per_atom": 0.2, "centre_eV": -2.25, "lower_mark_eV": -4.4, "upper_mark_eV": -0.2}, "Pt 5d": {"electrons_per_atom": 9.3, "centre_eV": -3.13, "lower_mark_eV": -4.3, "upper_mark_eV": -2.4}, "Zn 3d": {"electrons_per_atom": 10.0, "centre_eV": -7.46, "lower_mark_eV": -7.6, "upper_mark_eV": -7.3}}, "states_at_the_fermi_level_per_eV_per_atom": 0.72, "mean_states_per_eV_per_atom_in_ranges_from_the_fermi_level": {"−1.5 to 0 eV": 0.35, "−0.3 to 0 eV": 0.61, "0 to 0.3 eV": 0.62, "0 to 1.5 eV": 0.79}, "shares_at_the_fermi_level_percent": {"La 5d": 29, "Ba 5d": 21, "Pt 5d": 8, "La 4f": 2, "the rest": 40}, "states_at_the_fermi_level_per_eV_per_atom_of_its_element": {"Ba 5d": 0.9, "La 5d": 1.23, "La 4f": 0.1, "Pt 5d": 0.17, "Zn 3d": 0.009}}, "structure": {"cell": {"a": 4.461, "c": 8.465}, "sites": [["Ba", "1a", 0, 0, 0], ["La", "1b", 0, 0, 0.5], ["Pt", "2d", "1/3", "2/3", 0.2879], ["Zn", "2d", "1/3", "2/3", 0.7275]], "relaxed_in": "r²SCAN", "starting_structure": "a calculated one from the Alexandria database"}, "ground_state": {"method": "r²SCAN", "program": "our DFT code", "energy_above_hull_meV_per_atom": 2, "magnetic_order": "none"}, "notes_on_the_results": {"notes": ["Within 1.5 eV of the Fermi level the density of states, per eV and atom and averaged over about 0.1 eV, is highest (1.29) at +0.95 eV. Within 1.5 eV of the Fermi level it is lowest (0.19) at −0.70 eV.", "The rest of the states lies in shells that aren't named, such as most elements' outer s, or in no orbital, as between the atoms. At the Fermi level it is so large that the named shells are a poor description. Most metals' empty p shells aren't projected on, so their neighbours' counts and shares take in part of that weight."]}, "run_times": {"this_property": ["Our DFT code, r²SCAN single point with density of states, 2 runs (6 atoms, 405 k-points, 2,312-point k-mesh for the density of states): 14 to 15 s each on 16 vCPUs (AMD EPYC).", "Of these, the runs added for the analysis of the shells (methods run: r²SCAN) used 4.0 vCPU-minutes.", "Of these, the runs added for the analysis of the Fermi level (methods run: r²SCAN) used 3.7 vCPU-minutes.", "A calculation may also rest on runs that weren't added for it."]}}